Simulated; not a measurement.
{"formula": "YSc2MgN", "space_group": "P4/mmm", "property": "optical response and colour of a metal", "method": {"name": "r²SCAN", "program": "dft", "known_error": "In our tests on 21 metals, its reflectance near 633 nm missed the measured one by 4 percentage points in the median, but by 19 to 28 in copper, TiN and AuAl₂, and in an earlier test by 38 in VN."}, "notes": ["The spectrum is that of independent particles, without local fields or spin–orbit coupling. The free electrons' damping isn't calculated, but taken as 0.1 eV. The transitions between bands are smeared by 0.1 eV, and their lifetimes, which would smooth peaks and dips, are left out.", "A reflectance is a flat surface's at normal incidence, and the colour is that of its mirror reflection in daylight. They and ε are means over polarisations. The film is free-standing and has that mean ε, and the sunlight is AM1.5G. The sphere is far smaller than the wavelength, and a value for a range is a mean over photon energy.", "These are the figures of the magnetic order that is given, and can change much with that order. The plasma energy and colour can be far off if the moments are false.", "The lowest plasmon is taken as the first energy at which ε₁ rises through zero with an ε₂ under 2, or under 5 if that zero is sharp. The strongest peak of energy loss can lie far higher. Over 8 eV ε₁ often grazes zero, so the plasmon can be many eV wide, and another zero could have counted. Its energy hasn't been tested against measurement."], "caution": "The crystal's structure or ground state is in some doubt; see the notes after the results.", "structure": {"cell": {"a": 4.532, "c": 4.863}, "sites": [["Y", "1a", 0, 0, 0], ["Sc", "2e", 0, 0.5, 0.5], ["Mg", "1c", 0.5, 0.5, 0], ["N", "1b", 0, 0, 0.5]], "relaxed_in": "r²SCAN", "starting_structure": "a calculated one from the Alexandria database"}, "values": {"unscreened_plasma_energy_of_free_electrons_eV": 2.0, "least_unscreened_plasma_energy_over_polarisations_eV": 1.83, "polarisation_of_plasmon_and_onset": "across c", "lowest_plasmon_eV": 12.05, "interband_onset_eV": null, "reflectance_percent": {"450 nm": 43, "550 nm": 46, "633 nm": 44, "650 nm": 44}, "permittivity_at_633_nm": {"ε1": 5.4, "ε2": 14}, "interband_ε2": {"0.5 eV": 20, "0.75 eV": 21, "1 eV": 20, "1.25 eV": 17, "1.5 eV": 15, "2 eV": 15, "3 eV": 10, "5 eV": 6.8}, "colour_CIELAB": {"L*": 73, "a*": -1, "b*": 2, "C*": 2}, "sunlight_absorbed_by_an_opaque_piece_percent": 54, "daylight_through_a_10_nm_film_percent": 31, "width_of_hyperbolic_range_eV": 0.0, "absorption_of_a_small_sphere_in_water_um2_per_um3": {"400 to 700 nm": 18, "700 to 1350 nm": 6.1}, "mean_interband_ε2_from_800_to_2500_nm": 19}, "ground_state": {"method": "r²SCAN", "program": "dft", "energy_above_hull_meV_per_atom": 67, "magnetic_order": "ferromagnetic", "kind_of_order_is_decided_in_this_method": false}, "notes_on_the_results": {"notes": ["The free electrons' plasma energy is 2.00 eV (2.1 across c and 1.8 along c). The plasmon is given for light polarised across c, where the crystal conducts best. That polarisation's ε₁ first rises through zero at 0.49 eV, but with an ε₂ of 24 that is too damped to count as a plasmon. The lowest zero that is sharp, or has little loss, is the plasmon at 12.05 eV. By axis, the lowest plasmons are: none under 8 eV (a zero at 0.49 eV is too damped) across c and 7.29 eV (a zero at 0.29 eV is too damped) along c.", "Up to 8 eV, the mean ε₂ of the transitions between bands has a local peak of 7.9 at 4.8 eV. For light polarised across c, the ε₂ of the transitions between bands is already over 1 at 0.3 eV, the lowest energy that is looked at, so no onset is given. A clear window, in which it stays under 1 just above the plasmon, is looked for only where the plasmon lies under 5 eV.", "Between 0.5 and 5 eV, a small sphere of it in water absorbs with its most prominent peak at 4.00 eV, where its cross-section for each volume is 64 μm² per μm³ and ε is −2.6 + 5.5i for the polarisation that absorbs most. The sphere's plasmon needs ε₁ near −3.5 and a small ε₂.", "From 4.90 eV to 6.00 eV, ε₁ is negative for one polarisation and positive for another, and that is the widest of several such stretches. But to count as hyperbolic it has to be larger in size than ε₂ in both, and no such range is 0.05 eV wide. Within that stretch it comes nearest at 5.19 eV, where ε is −1.4 + 7.6i across c and 0.88 + 4.7i along c.", "The remaining notes are on the crystal's structure and ground state.", "The magnetic order is undecided, since a rougher run with opposed spins, which are slight within the atomic spheres, ended near or below parallel spins and wasn't followed up. DFT often gives a metal weak moments that the real one lacks, so this one's may not be real."]}, "run_times": {"this_property": ["r²SCAN single point with independent-particle optics (5 atoms, 864 k-points, 71 bands, k·p interpolation between the k-points, spin-polarised): 2.0 min on 4 vCPUs (Intel Xeon)."]}}